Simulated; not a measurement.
{"formula": "SrVSbO6", "space_group": "P-31c", "property": "effective masses", "method": {"name": "r²SCAN without spin–orbit coupling or phonons, as the bare bands' conductivity masses, averaged over each edge's carriers at 300 K", "program": "The DFT code and BoltzTraP2 26.3.1", "known_error": "We have no test on bands as narrow as its holes', whose masses depend strongly on the functional, and whose real carriers often hop as small polarons, while in our tests the electrons' masses of 12 semiconductors were 8% off HSE06's."}, "notes": ["A carrier's mass is the harmonic mean over directions.", "The distance to the next band is the least at one k-point, among the states within 0.1 eV of the edge.", "Coordinates of k are in the reciprocal axes of the conventional cell.", "The remaining notes are on the crystal's structure and ground state.", "In our tests on thirteen oxides of pentavalent V, the gap in r²SCAN was from 13% narrower than the measured one to 30% wider, and more often wider."], "values": {"electron_mass_mₑ": 1.4, "electron_masses_by_direction_mₑ": {"in the ab plane": 0.94, "along c": 13}, "electron_density_of_states_mass_mₑ": 1.9, "effective_density_of_conduction_states_at_300_K_per_cm3": 6.6e+19, "conduction_bottom_at": "Γ", "distance_to_the_next_conduction_band_eV": 0.0, "hole_mass_mₑ": 8.1, "hole_masses_by_direction_mₑ": {"in the ab plane": 8.4, "along c": 7.5}, "hole_density_of_states_mass_mₑ": 21, "effective_density_of_valence_states_at_300_K_per_cm3": 2.5e+21, "valence_top_at": "near k = (0.25, 0.25, 0.42)", "distance_to_the_next_valence_band_eV": 0.0}, "structure": {"cell": {"a": 5.16, "c": 10.686}, "sites": [["Sr", "2b", 0, 0, 0], ["V", "2c", "1/3", "2/3", 0.25], ["Sb", "2d", "2/3", "1/3", 0.25], ["O", "12i", 0.0142, 0.393, 0.149]], "relaxed_in": "r²SCAN", "starting_structure": "a calculated one from the Alexandria database"}, "ground_state": {"method": "r²SCAN", "program": "dft", "energy_above_hull_meV_per_atom": 82, "magnetic_order": "none"}, "run_times": {"this_property": ["r²SCAN single point with band energies, 2 runs (18 atoms, 48 k-points): 11 s (bands at 1 k-point) and 18 s (bands at 35 k-points) on 4 vCPUs (AMD EPYC).", "r²SCAN single point with band energies, 4 runs (18 atoms, 48 k-points): from 14 s (bands at 213 k-points) to 25 s (bands at 320 k-points) on 16 vCPUs (AMD EPYC), summing to 74 s.", "BoltzTraP2, band interpolation and Boltzmann transport (18 atoms, 10 bands, 407 irreducible k-points): 9 s on 4 vCPUs (AMD EPYC).", "Together these used 22 vCPU-minutes."]}}